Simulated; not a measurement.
{"formula": "CoSO4", "space_group": "I-4", "property": "effective masses", "method": {"name": "r²SCAN+U without spin–orbit coupling or phonons, as the bare bands' conductivity masses, averaged over each edge's carriers at 300 K", "program": "The DFT code and BoltzTraP2 26.3.1"}, "notes": ["A carrier's mass is the harmonic mean over directions.", "The distance to the next band is the least at one k-point, among the states within 0.1 eV of the edge.", "The moments are held in their order, which a real crystal may have lost at 300 K. Another order, even of nearly the same energy, can halve or double a heavy mass.", "Values are capped at 50 mₑ. A heavier mass is only rough, and the interpolation's noise can make it far too light.", "These masses can depend strongly on the U, and with the same U two codes differed by a quarter in one of our tests. Real carriers in such a crystal may hop as small polarons, which are left out.", "The remaining notes are on the crystal's structure and ground state.", "In our tests on oxides, the gap in r²SCAN with a U missed measured ones by 0.5 eV on average, and was about as often too wide as too narrow.", "r²SCAN+U can choose the wrong magnetic order, or give one to a crystal that really has none."], "caution": "Some of these results are doubtful; see the notes after them.", "structure": {"cell": {"a": 5.022, "c": 7.3}, "sites": [["Co", "2a", 0, 0, 0], ["S", "2c", 0, 0.5, 0.25], ["O", "8g", 0.1958, 0.3549, 0.364]], "relaxed_in": "r²SCAN+U (U = 2.3 eV on Co)", "starting_structure": "a calculated one from the Open Quantum Materials Database"}, "values": {"electron_mass_mₑ": 22, "electron_masses_by_direction_mₑ": {"in the ab plane": 15, "along c": "over 50"}, "electron_density_of_states_mass_mₑ": 23, "effective_density_of_conduction_states_at_300_K_per_cm3": 2.8e+21, "distance_to_the_next_conduction_band_of_its_spin_eV": 0.0, "hole_mass_mₑ": 3.8, "hole_masses_by_direction_mₑ": {"in the ab plane": 4.0, "along c": 3.4}, "hole_density_of_states_mass_mₑ": 3.3, "effective_density_of_valence_states_at_300_K_per_cm3": 1.5e+20, "distance_to_the_next_valence_band_of_its_spin_eV": 0.19}, "ground_state": {"method": "r²SCAN+U", "program": "dft", "energy_above_hull_meV_per_atom": 49, "magnetic_order": "antiferromagnetic"}, "notes_on_the_results": {"notes": ["Electrons: 15.0 mₑ in the ab plane and 260 along c, with a harmonic mean of 21.9. Their density-of-states mass, with all bands and valleys, is 23.2 mₑ. At the edge's own wavevector, the next band of its spin lies 0.16 eV higher. Among the states within 0.1 eV of the edge, that vertical distance falls to zero.", "The magnetic cell is twice as large as the crystal's primitive cell. That folds the bands, so the next band can be the same one, brought from another wavevector.", "A check of the slopes at some points suggests that the interpolation makes the electrons about 8% too heavy.", "The remaining notes are on the crystal's structure and ground state.", "The crystal lies 49 meV per atom above another structure of this formula, one from the Materials Project in space group Cmcm."], "on_the_method": {"known_error": "We have no test on magnets or on bands as narrow as its electrons' and holes', whose masses depend strongly on the functional and the U, and whose real carriers often hop as small polarons."}}, "run_times": {"this_property": ["r²SCAN+U single point with band energies, 4 runs (12 atoms, 216 k-points, spin-polarised): from 23 s (bands at 46 k-points) to 63 s (bands at 320 k-points) on 16 vCPUs (Intel Xeon), summing to 2.8 min.", "BoltzTraP2, band interpolation and Boltzmann transport (12 atoms, 10 bands, 216 irreducible k-points): 7 s on 4 vCPUs (AMD EPYC).", "Together these used 45 vCPU-minutes."]}}